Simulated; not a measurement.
{"formula": "Ba4SeS3", "space_group": "Cmmm", "property": "electric field gradients and quadrupole couplings", "method": {"name": "r²SCAN+rVV10", "program": "dft", "known_error": "In our tests on 74 crystals, 83 quadrupole couplings of various elements lay typically 10% from the measured ones, and within 25% four times in five, though small ones can be far off."}, "notes": ["The gradients are for atoms at rest. Vzz is the tensor's principal value of largest size. A coupling is the size of eQVzz/h, for the isotope's tabulated quadrupole moment Q (Stone, IAEA, INDC(NDS)-0833, 2021). A site's number counts its element's sites in the structure's order.", "The remaining notes are on the crystal's structure and ground state.", "The gap in r²SCAN+rVV10 is typically 20 to 30% too narrow, by our tests."], "caution": "Some of these results are doubtful; see the notes after them.", "structure": {"cell": {"a": 9.118, "b": 12.894, "c": 4.558}, "sites": [["Ba", "4g", 0.2446, 0, 0], ["Ba", "4j", 0, 0.2473, 0.5], ["Se", "2c", 0.5, 0, 0.5], ["S", "2d", 0, 0, 0.5], ["S", "4e", 0.25, 0.25, 0]], "relaxed_in": "r²SCAN+rVV10", "starting_structure": "a calculated one from the Alexandria database"}, "values": {"sites": {"Ba1": {"Vzz_1e21_V_per_m2": 0.58, "asymmetry": 0.26, "isotope": "137Ba", "quadrupole_coupling_size_MHz": 3.3, "highest_NQR_line_MHz": 1.67}, "Ba2": {"Vzz_1e21_V_per_m2": -0.57, "asymmetry": 0.07, "isotope": "137Ba", "quadrupole_coupling_size_MHz": 3.23, "highest_NQR_line_MHz": 1.61}, "Se": {"Vzz_1e21_V_per_m2": 0.35, "asymmetry": 0.76}, "S1": {"Vzz_1e21_V_per_m2": 0.141, "asymmetry": 0.97, "Vzz_axis": "along c", "isotope": "33S", "quadrupole_coupling_size_MHz": 0.236, "highest_NQR_line_MHz": 0.135}, "S2": {"Vzz_1e21_V_per_m2": 0.22, "asymmetry": 0.89, "Vzz_axis": "at 43° to its shortest bond (to Ba)", "isotope": "33S", "quadrupole_coupling_size_MHz": 0.373, "highest_NQR_line_MHz": 0.21}}}, "ground_state": {"method": "r²SCAN+rVV10", "program": "dft", "energy_above_hull_meV_per_atom": 5, "magnetic_order": "none"}, "notes_on_the_results": {"notes": ["By Löwdin's projections, S1's p orbital along the axis of Vzz holds 1.61 electrons, and the two across it 1.62 each on average; S2's p orbital along the axis of Vzz holds 1.62 electrons, and the two across it 1.62 each on average. These counts move charge from anions to cations, so they compare only between sites with like neighbours, and to about 0.03 electron. In our tests an imbalance of under 0.2 electron followed the gradient poorly.", "Where the asymmetry is near 1, Vzz's sign and axis say little."]}, "run_times": {"this_property": ["r²SCAN+rVV10 single point with electric field gradients (8 atoms, 128 k-points): 21 s on 4 vCPUs (AMD EPYC).", "r²SCAN+rVV10 single point (8 atoms, 128 k-points): 25 s on 4 vCPUs (AMD EPYC).", "Together these used 3.1 vCPU-minutes."]}}